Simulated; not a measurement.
{"formula": "ScTaAl4", "space_group": "F-43m", "property": "orbital make-up of the electronic states", "method": {"name": "r²SCAN, with Löwdin's projections of the states", "program": "our DFT code", "known_error": "In our tests on 61 crystals, our DFT code and VASP agreed within 0.05 eV on a centre and 1 point on a share nine times in ten, but another choice of orbitals often changes a share by 10 to 60% of itself, and typically moves a centre by 0.1 eV, or by 0.3 for an early metal's d and 0.7 for a metal's p."}, "notes": ["Our DFT code projects the states on free atoms' orbitals, made orthogonal by Löwdin's method, and our own script averages over energy, so counts and shares are approximate.", "A shell's centre is the mean energy of the middle 80% of its filled states, over all its element's atoms, and its marks are the means around their 10% and 90% points. Its count includes its share of the bonds, so a formally empty shell has one too.", "Energies are from the Fermi level, and states are counted down to −17 eV. A shell may have gaps between its marks, so its centre is a mean and needn't be a level. Weight in a distant band can pull a mark far out, and the centre too.", "Densities of states are of both spins, and are converged to about 5%, except beside narrow peaks and in dips. Those at the Fermi level are averaged over about 0.1 eV, so beside a steep edge they take in its tail.", "The rest of the states lies in shells that aren't named, such as most elements' outer s, or in no orbital, as between the atoms. Most metals' empty p shells aren't projected on, so their neighbours' counts and shares take in part of that weight.", "The d shell of Sc is wide enough to take in part of the neighbours' states, so its weight in the filled states and at the Fermi level can be too high.", "These states are calculated without spin–orbit coupling, which would split Ta 5d."], "caution": "Some of these results are doubtful; see the notes after them.", "structure": {"cell": {"a": 7.35}, "sites": [["Sc", "4a", 0, 0, 0], ["Ta", "4c", 0.25, 0.25, 0.25], ["Al", "16e", 0.6246, 0.6246, 0.6246]], "relaxed_in": "r²SCAN", "starting_structure": "a calculated one from the Alexandria database"}, "values": {"filled_shells": {"Sc 3d": {"electrons_per_atom": 1.9, "centre_eV": -1.83, "lower_mark_eV": -5.1, "upper_mark_eV": -0.4}, "Ta 5d": {"electrons_per_atom": 4.2, "centre_eV": -1.65, "lower_mark_eV": -4.5, "upper_mark_eV": -0.3}, "Al 3p": {"electrons_per_atom": 2.3, "centre_eV": -4.02, "lower_mark_eV": -8.3, "upper_mark_eV": -1.3}}, "states_at_the_fermi_level_per_eV_per_atom": 0.1, "mean_states_per_eV_per_atom_in_ranges_from_the_fermi_level": {"−1.5 to 0 eV": 0.57, "−0.3 to 0 eV": 0.44, "0 to 0.3 eV": null, "0 to 1.5 eV": 0.52}, "shares_at_the_fermi_level_percent": {"Ta 5d": 61, "Sc 3d": 21, "Al 3p": 8, "the rest": 10}, "states_at_the_fermi_level_per_eV_per_atom_of_its_element": {"Sc 3d": 0.12, "Ta 5d": 0.37, "Al 3p": 0.012}}, "ground_state": {"method": "r²SCAN", "program": "our DFT code", "energy_above_hull_meV_per_atom": 44, "magnetic_order": "none"}, "notes_on_the_results": {"notes": ["No value is given for the mean density of states from 0 to 0.3 eV, since the k-mesh may be too coarse for it.", "Averaged over about 0.1 eV, the curve that gives the ranges' means has 0.223 at its own Fermi level, so the figures at the Fermi level depend much on how the states are smeared and sampled.", "Within 1.5 eV of the Fermi level the density of states, per eV and atom and averaged over about 0.1 eV, is highest (0.98) at +1.45 eV. Within 1.5 eV of the Fermi level it is lowest (0.058) at +0.10 eV."]}, "run_times": {"this_property": ["Our DFT code, r²SCAN single point with density of states (6 atoms, 9×9×9 k-mesh, 16×16×16 k-mesh for the density of states): 13 s on 4 vCPUs (AMD EPYC)."]}}